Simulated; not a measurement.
{"material": "amorphous Ga₀.₉Lu₀.₁O₁.₀₉N₀.₂₇ on GaN", "family": "amorphous insulators on GaN and silicon carbide", "design": {"channel": "GaN", "host": "Ga", "guest": "Lu", "share": 0.1, "nitrogen": 0.2}, "what": "one cell of amorphous Ga₀.₉Lu₀.₁O₁.₀₉N₀.₂₇", "formula": "Ga47Lu5N14O57", "method": "Quenched from the melt with the learned potential PET-MAD, which also gave the vibrations, and relaxed with its cell in r²SCAN (our DFT code). The gap with vibrations is from one snapshot, so its difference from the gap at rest is noisy. A gap is at Γ. It passes over one filled level for every 20 anions, and up to as many empty ones that are spread over fewer than ten atoms. The optical permittivity is from r²SCAN in VASP.", "check_against_measurements": {"summary": "Barriers for holes were compared with 18 photoemission values from three groups, mostly of simple oxides on GaN. A change of insulator within one group's values was 0.63 eV off, against 1.03 eV for predicting no change, but among the metal oxides alone it was hardly better than predicting no change. Barriers for electrons failed the same check (1.6 eV off, no better than no change), and oxynitrides, the interface's own dipole and the other properties are unchecked.", "properties": {"barrier for holes": {"bar": "missed, with an error in a change of 0.63 eV, where 0.5 was allowed and predicting no change gives 1.03", "least_change_taken_as_resolved": "0.65 eV"}}, "failed": {"barrier for electrons": "an error in a change of 1.63 eV, against a bar of 0.50 and 1.60 for predicting no change"}}, "known_limit": "Against 12 measured cases on GaN and SiC, ten of this method's conduction edges were within about 0.8 eV, as often high as low. MgO's was about 3 eV too low, and that of an oxide of Al and Ti 1.5 eV too high. So a change in the barrier for electrons between insulators was no better than predicting none.", "caveats": ["By our own rule, a cell is partly crystallised if its cations' strongest Bragg peak is over half a perfect crystal's. Glassy ones have 0.15 to 0.4 of it, and some lie between.", "The hybrid's gaps of these glasses can miss those of real films by about 2 eV either way. Silica's is 9.9 eV against a measured 8.9 (Afanas'ev and Stesmans, 2000), and MgO's barriers on GaN are 2.3 eV for holes and 0.1 for electrons, against a measured 1.2 and 2.8 (Supardan and colleagues, 2019)."], "quench_ps": 14.4, "partly_crystallised": false, "density_g_cm3": 5.81, "optical_permittivity_zz": 3.975, "gap_ev": {"r2scan": 2.088, "hse06": 3.081, "dielectric_dependent_pbe0": 3.825, "dielectric_dependent_pbe0_with_vibrations": 3.585}, "cations": {"Ga": {"anions_around": 4.34, "median_bond_angstrom": 1.907}, "Lu": {"anions_around": 7.2, "median_bond_angstrom": 2.249}}, "largest_force_left_ev_angstrom": 0.055, "structure_from_learned_potential": {"lattice_angstrom": [[11.46, 0.0, 0.0], [0.0, 11.46, 0.0], [0.0, 0.0, 11.46]], "sites_fractional": [["O", 0.5799, 0.4666, 0.1444], ["O", 0.1198, 0.7563, 0.7725], ["N", 0.1692, 0.648, 0.0502], ["O", 0.2055, 0.8902, 0.957], ["Ga", 0.5531, 0.6253, 0.1901], ["O", 0.5199, 0.2722, 0.2984], ["Ga", 0.183, 0.4746, 0.0602], ["O", 0.3612, 0.4489, 0.4171], ["Ga", 0.4762, 0.9647, 0.1458], ["O", 0.1312, 0.032, 0.2822], ["O", 0.4191, 0.676, 0.258], ["O", 0.9689, 0.94, 0.8286], ["Ga", 0.251, 0.4129, 0.2986], ["N", 0.2464, 0.9595, 0.7064], ["Ga", 0.392, 0.1853, 0.2204], ["N", 0.59, 0.0334, 0.0373], ["Ga", 0.8688, 0.1671, 0.3489], ["Ga", 0.711, 0.5198, 0.3904], ["Ga", 0.6822, 0.7937, 0.0811], ["Ga", 0.2052, 0.237, 0.4667], ["Ga", 0.9476, 0.4104, 0.2237], ["Lu", 0.6265, 0.5079, 0.6585], ["Ga", 0.1317, 0.4275, 0.7925], ["Ga", 0.9705, 0.2324, 0.6141], ["O", 0.0253, 0.6073, 0.5196], ["Ga", 0.0761, 0.0056, 0.4304], ["Ga", 0.0077, 0.1676, 0.9707], ["O", 0.4901, 0.3773, 0.6603], ["Ga", 0.9446, 0.9063, 0.2233], ["O", 0.7371, 0.3526, 0.6959], ["N", 0.731, 0.1474, 0.2678], ["Ga", 0.1954, 0.9532, 0.1127], ["O", 0.007, 0.539, 0.8378], ["N", 0.6527, 0.9361, 0.4332], ["Lu", 0.3971, 0.6254, 0.4437], ["O", 0.0286, 0.9471, 0.0938], ["Ga", 0.228, 0.7344, 0.9141], ["Ga", 0.8608, 0.0246, 0.7434], ["O", 0.4732, 0.0533, 0.2855], ["O", 0.5404, 0.694, 0.0377], ["O", 0.767, 0.5638, 0.5362], ["O", 0.6447, 0.8282, 0.6417], ["Ga", 0.5374, 0.19, 0.0047], ["Ga", 0.8798, 0.6636, 0.5748], ["N", 0.229, 0.4788, 0.6744], ["O", 0.8043, 0.9116, 0.1362], ["O", 0.5741, 0.8481, 0.201], ["N", 0.3165, 0.4885, 0.159], ["O", 0.761, 0.456, 0.9479], ["O", 0.0313, 0.3692, 0.6628], ["O", 0.9965, 0.7535, 0.248], ["Ga", 0.1259, 0.1878, 0.2299], ["Ga", 0.4531, 0.3283, 0.8045], ["O", 0.6163, 0.1593, 0.5186], ["O", 0.3289, 0.1949, 0.5566], ["O", 0.5767, 0.2394, 0.8587], ["O", 0.5361, 0.8438, 0.8409], ["O", 0.9733, 0.2435, 0.2541], ["N", 0.3599, 0.6889, 0.8296], ["Ga", 0.6625, 0.3077, 0.2265], ["O", 0.2893, 0.7197, 0.5898], ["Ga", 0.4952, 0.6272, 0.9], ["Ga", 0.6917, 0.7655, 0.7829], ["Ga", 0.809, 0.907, 0.4643], ["O", 0.8606, 0.2449, 0.4912], ["Ga", 0.1139, 0.475, 0.5618], ["Lu", 0.7604, 0.2793, 0.8649], ["Ga", 0.0571, 0.7208, 0.4014], ["O", 0.7207, 0.6611, 0.1632], ["O", 0.212, 0.6646, 0.3522], ["N", 0.2611, 0.2416, 0.3063], ["O", 0.8952, 0.7758, 0.4611], ["N", 0.928, 0.5268, 0.1021], ["O", 0.1075, 0.4305, 0.2101], ["O", 0.6325, 0.4012, 0.4756], ["Ga", 0.0112, 0.6692, 0.1025], ["O", 0.137, 0.1647, 0.0744], ["Ga", 0.3283, 0.5977, 0.6982], ["Ga", 0.4363, 0.418, 0.0728], ["Ga", 0.6119, 0.0838, 0.365], ["Ga", 0.2753, 0.6594, 0.1861], ["O", 0.9016, 0.1774, 0.7458], ["N", 0.1351, 0.8598, 0.469], ["O", 0.6309, 0.62, 0.8085], ["Ga", 0.1416, 0.9735, 0.8317], ["Ga", 0.7537, 0.5122, 0.1046], ["O", 0.6812, 0.2489, 0.0695], ["Ga", 0.1824, 0.8305, 0.6303], ["O", 0.7001, 0.0402, 0.7739], ["N", 0.1773, 0.3727, 0.9359], ["Ga", 0.6366, 0.9968, 0.6101], ["O", 0.4583, 0.4586, 0.9125], ["O", 0.3456, 0.2038, 0.8114], ["O", 0.2579, 0.8344, 0.2073], ["Ga", 0.9023, 0.9125, 0.9817], ["Ga", 0.7409, 0.0863, 0.1089], ["O", 0.4791, 0.0077, 0.6553], ["Ga", 0.9789, 0.6996, 0.8253], ["O", 0.5998, 0.6434, 0.3677], ["N", 0.7789, 0.4285, 0.265], ["Ga", 0.6171, 0.9671, 0.8906], ["O", 0.1254, 0.1296, 0.8659], ["O", 0.0775, 0.1431, 0.5163], ["Lu", 0.4465, 0.8211, 0.6788], ["O", 0.419, 0.8277, 0.4359], ["Ga", 0.9254, 0.4613, 0.9518], ["O", 0.8237, 0.0023, 0.5902], ["Lu", 0.4634, 0.3121, 0.4834], ["O", 0.9177, 0.9978, 0.3629], ["Ga", 0.3428, 0.0927, 0.684], ["N", 0.3987, 0.2538, 0.0632], ["O", 0.8614, 0.0825, 0.9902], ["Ga", 0.7161, 0.2827, 0.556], ["Ga", 0.5659, 0.8154, 0.3633], ["O", 0.3365, 0.0341, 0.1092], ["O", 0.4778, 0.6196, 0.6153], ["O", 0.7413, 0.8481, 0.9292], ["Ga", 0.2518, 0.2257, 0.9535], ["O", 0.9441, 0.75, 0.9759], ["O", 0.9291, 0.3022, 0.9553], ["O", 0.8538, 0.7182, 0.7253], ["O", 0.1347, 0.3802, 0.4368], ["Ga", 0.2717, 0.8323, 0.367]]}, "structure_after_r2scan": {"lattice_angstrom": [[11.493, 0.11, 0.13], [0.11, 11.569, -0.151], [0.13, -0.151, 11.312]], "sites_fractional": [["O", 0.5792, 0.4709, 0.1418], ["O", 0.1201, 0.7549, 0.7726], ["N", 0.1694, 0.6456, 0.0487], ["O", 0.206, 0.8914, 0.9589], ["Ga", 0.5534, 0.6288, 0.1863], ["O", 0.517, 0.2806, 0.2934], ["Ga", 0.1824, 0.4743, 0.0617], ["O", 0.3566, 0.451, 0.4203], ["Ga", 0.4785, 0.9671, 0.1498], ["O", 0.1388, 0.037, 0.2822], ["O", 0.4166, 0.6755, 0.2547], ["O", 0.9716, 0.9405, 0.8261], ["Ga", 0.2472, 0.414, 0.3017], ["N", 0.2529, 0.9548, 0.7058], ["Ga", 0.3934, 0.1878, 0.2199], ["N", 0.5912, 0.0359, 0.0412], ["Ga", 0.8704, 0.1662, 0.3458], ["Ga", 0.7074, 0.5202, 0.3888], ["Ga", 0.6836, 0.7927, 0.0796], ["Ga", 0.2039, 0.2373, 0.4683], ["Ga", 0.9467, 0.4092, 0.2197], ["Lu", 0.6261, 0.5069, 0.6574], ["Ga", 0.1353, 0.4252, 0.7924], ["Ga", 0.9679, 0.2345, 0.6158], ["O", 0.0248, 0.6083, 0.5199], ["Ga", 0.0771, 0.0061, 0.4281], ["Ga", 0.0076, 0.1674, 0.9712], ["O", 0.4899, 0.3781, 0.6616], ["Ga", 0.9404, 0.9011, 0.2211], ["O", 0.7362, 0.3533, 0.6951], ["N", 0.7317, 0.1487, 0.2687], ["Ga", 0.1961, 0.9547, 0.119], ["O", 0.0085, 0.5379, 0.8373], ["N", 0.6559, 0.9367, 0.4339], ["Lu", 0.3984, 0.6249, 0.4411], ["O", 0.0284, 0.949, 0.0972], ["Ga", 0.2259, 0.7347, 0.9148], ["Ga", 0.8621, 0.0257, 0.7455], ["O", 0.4771, 0.0603, 0.2894], ["O", 0.5422, 0.6968, 0.0356], ["O", 0.765, 0.5661, 0.5338], ["O", 0.6467, 0.825, 0.6401], ["Ga", 0.5384, 0.1896, 0.0038], ["Ga", 0.8767, 0.6639, 0.5726], ["N", 0.229, 0.4798, 0.6737], ["O", 0.8034, 0.9089, 0.1353], ["O", 0.5736, 0.8492, 0.2028], ["N", 0.3128, 0.4881, 0.1616], ["O", 0.7636, 0.4576, 0.9451], ["O", 0.0332, 0.3672, 0.6652], ["O", 0.9963, 0.7528, 0.2476], ["Ga", 0.1282, 0.1901, 0.2304], ["Ga", 0.4531, 0.3267, 0.8053], ["O", 0.6128, 0.1632, 0.5177], ["O", 0.3285, 0.1934, 0.5547], ["O", 0.5772, 0.239, 0.8569], ["O", 0.5338, 0.8466, 0.8418], ["O", 0.9743, 0.2444, 0.2538], ["N", 0.3605, 0.689, 0.8292], ["Ga", 0.6629, 0.3077, 0.2269], ["O", 0.2876, 0.7155, 0.5877], ["Ga", 0.493, 0.6263, 0.9002], ["Ga", 0.6912, 0.7635, 0.782], ["Ga", 0.812, 0.9075, 0.4621], ["O", 0.8601, 0.2424, 0.492], ["Ga", 0.1118, 0.4773, 0.5648], ["Lu", 0.7594, 0.2818, 0.8662], ["Ga", 0.0574, 0.7224, 0.4024], ["O", 0.7204, 0.6621, 0.1611], ["O", 0.2114, 0.666, 0.3514], ["N", 0.2607, 0.2447, 0.3062], ["O", 0.8956, 0.7749, 0.4608], ["N", 0.9284, 0.5269, 0.1014], ["O", 0.1047, 0.4323, 0.2126], ["O", 0.6321, 0.4015, 0.4733], ["Ga", 0.0102, 0.6667, 0.1008], ["O", 0.1386, 0.1642, 0.0724], ["Ga", 0.3283, 0.5965, 0.696], ["Ga", 0.437, 0.4179, 0.076], ["Ga", 0.6152, 0.0822, 0.3675], ["Ga", 0.2735, 0.6582, 0.185], ["O", 0.8991, 0.178, 0.7482], ["N", 0.1334, 0.8616, 0.4694], ["O", 0.6307, 0.621, 0.8076], ["Ga", 0.145, 0.9729, 0.8332], ["Ga", 0.7545, 0.5121, 0.1046], ["O", 0.6811, 0.2487, 0.0671], ["Ga", 0.1818, 0.829, 0.6296], ["O", 0.7009, 0.0364, 0.7767], ["N", 0.1739, 0.3704, 0.9366], ["Ga", 0.6388, 0.9917, 0.6139], ["O", 0.456, 0.4596, 0.914], ["O", 0.3461, 0.2034, 0.8098], ["O", 0.2569, 0.8333, 0.2069], ["Ga", 0.9059, 0.9124, 0.9816], ["Ga", 0.7403, 0.0872, 0.1082], ["O", 0.4811, 0.0059, 0.6544], ["Ga", 0.9801, 0.6962, 0.8234], ["O", 0.5972, 0.6453, 0.3672], ["N", 0.7774, 0.4279, 0.2601], ["Ga", 0.6182, 0.9643, 0.8933], ["O", 0.1242, 0.1288, 0.861], ["O", 0.0781, 0.1431, 0.5174], ["Lu", 0.4439, 0.821, 0.6808], ["O", 0.4184, 0.8284, 0.4379], ["Ga", 0.9284, 0.4579, 0.9497], ["O", 0.8253, 0.0016, 0.5907], ["Lu", 0.4604, 0.314, 0.4834], ["O", 0.9202, 0.9978, 0.361], ["Ga", 0.3429, 0.0906, 0.6803], ["N", 0.3979, 0.2553, 0.0622], ["O", 0.864, 0.0801, 0.9916], ["Ga", 0.7129, 0.282, 0.554], ["Ga", 0.5674, 0.8167, 0.3668], ["O", 0.3382, 0.033, 0.1147], ["O", 0.4782, 0.6166, 0.6129], ["O", 0.7409, 0.8458, 0.9277], ["Ga", 0.2512, 0.2262, 0.9533], ["O", 0.946, 0.751, 0.9766], ["O", 0.9254, 0.3004, 0.9652], ["O", 0.8543, 0.7161, 0.7268], ["O", 0.1316, 0.379, 0.4392], ["Ga", 0.2728, 0.8303, 0.3676]]}, "run_times": ["r²SCAN and HSE06 on the channel's crystal in our DFT code (4 atoms): 11 s on 16 vCPUs (Intel Xeon).", "melt, quench and vibrations of the glass with PET-MAD, 6 runs (123 atoms): 1,770 to 2,508 s each on 4 vCPUs (AMD EPYC).", "r²SCAN relaxation of the glass in our DFT code, 6 runs (123 atoms): 334 to 1,331 s each on 16 vCPUs (Intel Xeon).", "levels of the glass in our DFT code, once with HSE06 and twice with dielectric-dependent PBE0, 6 runs (123 atoms): 601 to 1,377 s each on 16 vCPUs (Intel Xeon).", "melt and quench of the insulator on the channel with PET-MAD, 10 runs (311 atoms): 1,170 to 2,218 s each on 16 vCPUs (AMD EPYC).", "r²SCAN relaxation of the stack in our DFT code, 10 runs (401 atoms): 516 to 1,323 s each on 16 vCPUs (Intel Xeon)."]}